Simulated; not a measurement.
{"formula": "AgCu2SiF8", "space_group": "P-1", "property": "dielectric response", "method": {"name": "PBEsol+U (U = 7 eV on Cu) perturbation theory, at 0 K", "program": "dft", "known_error": "In our tests of PBEsol on magnetic insulators, nearly all with a U, the electronic permittivity was typically 17% above the measured one (17 crystals, whose mean errors ran from 5 to 40%), and the static one typically 15% off, mostly too high, and at worst by about 43% (19, many measured at room temperature)."}, "notes": ["The remaining notes are on the crystal's structure and ground state.", "r²SCAN can choose the wrong magnetic order, or give one to a crystal that really has none."], "caution": "The crystal's structure or ground state is in some doubt; see the notes after the results.", "values": {"static_permittivity": null, "electronic_permittivity": null, "ionic_permittivity": null, "refractive_index": null, "principal_refractive_indices": null, "birefringence": null, "reflectance_below_the_gap": null, "electronic_polarisability_Å3_per_formula_unit": null, "static_permittivity_tensor": null, "electronic_permittivity_tensor": null, "born_charges_e": null, "infrared_active_frequencies_cm-1": null, "permittivity_that_each_adds": null, "other_optical_frequencies_cm-1": null, "highest_polar_longitudinal_frequency_cm-1": null}, "structure": {"cell": {"a": 4.478, "b": 4.899, "c": 7.087, "alpha": 76.35, "beta": 81.3, "gamma": 78.99}, "sites": [["Ag", "1a", 0, 0, 0], ["Cu", "2i", 0.3841, 0.4982, 0.2165], ["Si", "1b", 0, 0, 0.5], ["F", "2i", 0.185, 0.8284, 0.6957], ["F", "2i", 0.272, 0.8336, 0.3512], ["F", "2i", 0.2031, 0.2689, 0.4623], ["F", "2i", 0.3623, 0.2987, 1.0042]], "relaxed_in": "r²SCAN", "starting_structure": "a calculated one from the Alexandria database"}, "ground_state": {"method": "r²SCAN", "program": "dft", "energy_above_hull_meV_per_atom": 78, "magnetic_order": "ferromagnetic", "kind_of_order_is_decided_in_this_method": false}, "notes_on_the_results": {"notes": ["No permittivity is given. In r²SCAN the gap is under 0.3 eV, so the crystal was relaxed again in PBEsol+U, with a U of 7 eV on Cu. These results are for that crystal, and the structure that is given is the one from which it began. The new cell is 2.8% larger, with the space group C2/m. Any axes, sites and symmetries in these results are that group's. In PBEsol+U the crystal has no gap, so it screens a steady field completely.", "The remaining notes are on the crystal's structure and ground state.", "The magnetic order is undecided, since the lowest states are too close to rank with confidence.", "Without a U, the gap in r²SCAN of a compound with moments on an open d shell can be several times too narrow."]}, "run_times": {"this_property": ["PBEsol+U single point, 4 runs (12 atoms, spin-polarised): from 12 s (36 k-points, light settings) to 18 s (75 k-points) on 4 vCPUs (Intel Xeon), summing to 56 s.", "PBEsol+U search for the lowest filling of the orbitals, 2 runs (12 atoms, 18 k-points, spin-polarised, light settings): 9 to 68 s each on 4 vCPUs (Intel Xeon).", "PBEsol+U relaxation, 3 runs (12 atoms, spin-polarised): from 27 s (120 k-points, 10 steps) to 85 s (660 k-points, 2 steps) on 16 vCPUs, summing to 2.4 min.", "PBEsol+U single point with band energies, 2 runs (12 atoms, 660 k-points, spin-polarised): 43 s (bands at 36 k-points) and 69 s (bands at 784 k-points) on 16 vCPUs (Intel Xeon).", "Together these used 77 vCPU-minutes."]}}